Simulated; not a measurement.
{"fragment": "SiH2I", "formula": "SiH2I", "covered_by": "CH2CHCH2*, 6 in the cell, or 3.8 a nm²", "face": "PtSi(011)", "about": "Part of a network of reactions for the thermal atomic layer deposition of PtSi on itself. The slab was cut from the crystal at rev-vdW-DF2's lattice (a = 5.657, b = 3.626, c = 5.967 Å), and is 8.2 Å thick, with its lowest 50% of atoms held and Si outermost. In rev-vdW-DF2 it had the lowest surface energy of 37 endings of 9 low-index faces that aren't polar, each in its smallest cell, at chemical potentials midway between those of the film's equilibria with its two neighbouring solids. In rev-vdW-DF2's tests of this slab with Cl, CO and an adatom, a finer k-mesh than the energies' moved an energy of adsorption by up to 0.02 eV (1.4%), and more held layers by 0.11 eV (9.7%), where the percentages are of those energies' mean size.", "method": "Plane-wave PAW DFT in our DFT code. rev-vdW-DF2 made the structures and vibrations, from starts that learned potentials proposed, and r²SCAN+rVV10, optB88-vdW and RPBE are single points on those structures. optB88-vdW is close kin to rev-vdW-DF2, so their agreement shows little. RPBE has no dispersion, so it binds large fragments too weakly, to the slab and to each other. A star marks what is adsorbed. Energies are electronic, with no zero-point energy unless they say so. PET-MAD ran with D3 dispersion. The slab is Pt48Si48, with its lowest 48 atoms held, in a cell of 1.58 nm² by 25 Å, with a dipole correction. Its k-mesh is 2×2 shifted for structures and 2×2 shifted for energies, which are extrapolated from a Gaussian smearing of 0.2 eV. Each energy had a search for lower electronic states. rev-vdW-DF2's also tested for a magnet, and the other methods have spin only where it found one. In a bond or a structure the slab's atoms are marked (s) and the layer's (l), and z is from the slab's highest atom under the layer alone. Atoms count as bonded within 1.22 times the sum of their covalent radii plus 0.1 Å, and hollows of different stacking aren't told apart. Wavenumbers are with the slab held still, so by the reduced mass the stretch of a bond to one of its atoms is too low, by up to about half where that atom is much the lighter. The layer is held still too, so the stretch of a heavy atom's bond to one of its light atoms can be several times too low. The layer's copies are spectators, and whatever the equation names is added to them. Every structure has that same count, which stay whole on the slab but are arranged anew, and its energy is taken against the layer alone, as its own search arranged it, which needn't be the lowest way. What is added can squeeze the spectators into the rest of a small cell, which can cost more than on a wide face at this coverage. Only a metal atom that is added, bare or in a complex, may bond to spectators, and not if one of its ligands is their like. Any other bond to one counts as another species, and so as another step. Whether such a layer would form, or last at a process's temperature, isn't tested here.", "the_layer_alone_in_rev-vdW-DF2": {"copies_by_their_bonds": {"C to 1 Si": 4, "C to 1 Pt; C to 1 Si (×2)": 2}}, "known_errors": ["Against 9 binding energies of H, O and small molecules on Ru, Rh and Ir, derived from measurements, the mean absolute error was 0.33 eV (29% of the mean size) in rev-vdW-DF2, 0.49 (43%) in r²SCAN+rVV10, 0.33 (29%) in optB88-vdW and 0.29 (25%) in RPBE. In rev-vdW-DF2, all of them were too strong. RPBE's error is mostly that of NH₃ and two alkanes, which it binds too weakly or not at all. In rev-vdW-DF2, 7 differences between them of over 0.2 eV (0.61 on average) were 25% off, and 100% had the right sign. So rev-vdW-DF2 missed our pass mark (0.2 eV and 25%, with differences under 50% off and 85% right in sign). Trends between faces are barely tested. No measured case had a halogen, a precursor or a large ligand, or was on Mo or a compound.", "That check is of clean faces. Among spectators only two values were checked, water's binding among O on Ru and CO's barrier to burning among O on Rh (with 0.44 of a layer, against the measured 0.5), and the mean absolute error was 0.18 eV (20% of the mean size) in rev-vdW-DF2, 0.33 (37%) in r²SCAN+rVV10, 0.18 (21%) in optB88-vdW and 0.27 (30%) in RPBE. These are too few for a pass.", "A lower arrangement may exist. A fragment that is no step's reactant has seldom had such a start.", "Of 161 random states and tops on covered faces, a search twice as long from another seed found one lower by over 0.1 eV for 29 (18%), by 1.12 eV at most, and only a higher one for 25. It found one for 1 of the 2 that had none.", "In 14 random cases with no spin in the narrower cells, VASP's r²SCAN+rVV10 gave the saddles' heights over their two ends within 0.008 eV of this program's on average (1.0% of their mean size), and 0.04 eV at worst."], "search": "The learned potential PET-MAD relaxed 56 starts, and then 64 changes to the lowest. Some were set aside, as it broke up (2 starts); it bonded to a spectator (1 start). Another learned potential relaxed the lowest again. DFT relaxed 5 of the proposed structures.", "reaction": "SiH4(g) + HI(g) → SiH2I* + 1.5 H2(g)", "its_energy_eV": {"covered": {"rev-vdW-DF2": -1.3, "r²SCAN+rVV10": -1.37, "optB88-vdW": -1.54, "RPBE": -0.48, "range": "1.06 eV, 90% of their mean size (0.24 eV without RPBE)", "signs": "agree"}, "clean": {"rev-vdW-DF2": -1.79, "r²SCAN+rVV10": -1.99, "optB88-vdW": -1.82, "RPBE": -1.23}}, "rise_from_the_clean_face_eV": {"rev-vdW-DF2": 0.49, "r²SCAN+rVV10": 0.61, "optB88-vdW": 0.28, "RPBE": 0.75, "range": "0.47 eV, 88% of their mean size (0.33 eV without RPBE)", "signs": "agree"}, "in_rev-vdW-DF2": {"bonded": "Si to 1 Si", "bonded_on_the_clean_face": "Si to 1 Si", "bonds_to_the_slab_Å": {"Si1–Si(s)": [2.36]}, "own_bonds_Å": {"Si1–H2": 1.49, "Si1–H3": 1.49, "Si1–I4": 2.51}, "bader_charge_e": -0.09, "bader_charges_e": {"Si1": 1.68, "H2": -0.63, "H3": -0.63, "I4": -0.51}, "work_function_eV": {"the_layer_alone": 4.15, "with_it": 4.52}, "wavenumbers_cm-1": "28 41 57 150 248 338 423 645 724 878 2144 2200", "to_the_nearest_spectators_Å": ["H2–H(l) 2.06", "Si1–H(l) 2.70", "I4–H(l) 2.97"], "structure_Å": "Si1 0.00 0.00 2.07; H2 -1.15 -0.60 2.79; H3 1.02 -1.06 1.85; I4 1.03 1.49 3.81; Si(s) -0.62 0.92 -0.01; H(l) -3.11 -0.49 2.20; H(l) 2.67 0.20 1.71; H(l) -0.24 3.65 2.21"}, "run_times": ["a search for a fragment's layers with the learned potential PET-MAD (208 atoms): 12,442 s on 16 vCPUs (AMD EPYC).", "anneals by molecular dynamics, and relaxations with a learned potential, and not DFT (144 atoms): 141 s on one shared H100.", "relaxations with a learned potential, and not DFT, 2 runs (144 to 148 atoms): 2 s each on one shared H100.", "rev-vdW-DF2 relaxation of a slab in our DFT code, 9 runs (144 to 148 atoms): 324 to 776 s each on 16 vCPUs (AMD EPYC).", "rev-vdW-DF2 single point on a slab in our DFT code, with a search for lower electronic states, 4 runs (144 to 148 atoms): 60 to 573 s each on 16 vCPUs (AMD EPYC).", "a search for a fragment's poses with the learned potential PET-MAD (100 atoms): 241 s on 16 vCPUs (AMD EPYC).", "a search for a fragment's poses among spectators with the learned potential PET-MAD (148 atoms): 2,148 s on 16 vCPUs (AMD EPYC).", "r²SCAN+rVV10 single point on a slab in our DFT code, with a search for lower electronic states, 2 runs (144 to 148 atoms): 285 to 332 s each on 16 vCPUs (AMD EPYC).", "optB88-vdW single point on a slab in our DFT code, with a search for lower electronic states, 2 runs (144 to 148 atoms): 70 to 73 s each on 16 vCPUs (AMD EPYC).", "RPBE single point on a slab in our DFT code, with a search for lower electronic states, 2 runs (144 to 148 atoms): 56 to 58 s each on 16 vCPUs (AMD EPYC).", "rev-vdW-DF2 force constants of an adsorbate by finite differences in our DFT code (148 atoms): 697 s on 16 vCPUs (AMD EPYC)."]}